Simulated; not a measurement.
{"formula": "CsAgCl4", "space_group": "C2/c", "property": "Bader charges", "method": {"name": "r²SCAN+rVV10, with Bader's analysis of the density", "program": "our DFT code", "known_error": "In our tests on over 100 crystals, our DFT code's and VASP's mean charges of an element differed by 0.01 e in the median, and by about 0.3 e at most, in perchlorates, where our DFT code's match a calculation with all the electrons."}, "notes": ["A Bader charge is not an oxidation state: in a salt it's usually smaller, and in an alloy it also counts how the atoms share the space.", "Our own script averages the atoms' charges, and gives any maximum of the density on a bond between two like atoms of a non-metal or metalloid to those atoms.", "The remaining notes are on the crystal's structure and ground state.", "The gap of a halide in r²SCAN+rVV10 is typically 25 to 35% too narrow, by our tests."], "caution": "The crystal's structure or ground state is in some doubt; see the notes after the results.", "values": {"mean_charges_e": {"Cs": 0.88, "Ag": 0.94, "Cl": -0.45}, "mean_basin_volumes_Å3": {"Cs": 36.0, "Ag": 16.5, "Cl": 30.7}}, "structure": {"cell": {"a": 14.212, "b": 6.265, "c": 8.147, "beta": 104.8}, "sites": [["Cs", "4e", 0, 0.1506, 0.25], ["Ag", "4c", 0.25, 0.25, 0], ["Cl", "8f", 0.0893, 0.358, 0.9219], ["Cl", "8f", 0.2044, 0.0525, 0.6265]], "relaxed_in": "r²SCAN+rVV10", "starting_structure": "a calculated one, made by putting other elements into a structure from the Materials Project or the Crystallography Open Database and relaxing it with the learned potential PET-OMat"}, "ground_state": {"method": "r²SCAN+rVV10", "program": "our DFT code", "energy_above_hull_meV_per_atom": 55, "magnetic_order": "none"}, "notes_on_the_results": {"notes": ["The remaining notes are on the crystal's structure and ground state.", "The crystal's relaxation moved far from the starting structure."]}, "run_times": {"this_property": ["Our DFT code, r²SCAN+rVV10 single point with Bader charges (12 atoms, 120 k-points): 19 s on 16 vCPUs (Intel Xeon)."]}}